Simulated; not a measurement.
{"formula": "PaHICl", "space_group": "R3m", "property": "magnetic ordering temperature, exchange couplings and magnons", "method": {"name": "r²SCAN linear response, with a classical Monte Carlo", "program": "The DFT code and UppASD 6.0.2", "known_error": "Our tests had too few crystals with such spins to give its error, but a weak ferromagnet's temperature can be over ten times too high."}, "notes": ["These values belong to the calculated collinear order, which may well not be the real one, and another order would have others.", "The spins are turned slightly, with all the electrons free to relax, and the energy is mapped on E = −Σ J e·e over pairs of unit vectors, so a positive J favours parallel spins.", "The response is on a k-mesh of 1,323 points, with 52 empty bands and a smearing of 0.1 eV.", "The Curie–Weiss temperature is much rougher than an ordering temperature, and can have the wrong sign where couplings compete.", "The remaining notes are on the crystal's structure and ground state.", "Few compounds of Pa have been made, so a missing competing phase is likelier than usual.", "A partly filled 5f shell has several states in r²SCAN, and a calculation can end in one that is up to 0.1 eV per atom above the lowest, with another gap and another ranking of the magnetic orders. In our tests, r²SCAN's volumes for metals with moments on uranium, plutonium or americium ran from 6% too small to 15% too large.", "The ground state's moments on protactinium are the spins alone, without the orbital moments that spin–orbit coupling brings. The real moments on protactinium, and their order, may be quite different, and in many such metals they vanish.", "DFT can miss strong correlation in the 5f bands of protactinium, so the real states at the Fermi level may be quite different.", "Without a U, r²SCAN+rVV10 can turn an insulating oxide or halide with moments into a metal.", "r²SCAN+rVV10 can give a metal moments that are too large, or that the real one lacks, and can choose the wrong order."], "caution": "Some of these results are doubtful; see the notes after them.", "structure": {"cell": {"a": 3.899, "c": 21.9}, "sites": [["Pa", "3a", 0, 0, 0], ["H", "3a", 0, 0, 0.3353], ["I", "3a", 0, 0, 0.7699], ["Cl", "3a", 0, 0, 0.5827]], "relaxed_in": "r²SCAN+rVV10", "starting_structure": "a calculated one from the Alexandria database"}, "values": {"curie_temperature_K": null}, "ground_state": {"method": "r²SCAN+rVV10", "program": "dft", "energy_above_hull_meV_per_atom": 11, "magnetic_order": "ferromagnetic", "kind_of_order_is_decided_in_this_method": false}, "notes_on_the_results": {"notes": ["Because of the f moments of Pa, none of the figures below is given as a value.", "An oxide or a halide without a gap is often a false metal, whose couplings can be far from the real crystal's.", "In this calculation it is a metal. Its spins are Pa 1.99 μB, with what they induce around them. Spin–orbit coupling is left out, and the functional describes the f moments of Pa badly, so what follows may be far from the truth.", "The chief couplings in meV, each with the first atom's number of such neighbours: Pa–Pa +47.0 (6 at 3.90 Å), −3.5 (6 at 6.75 Å), +0.07 (6 at 7.64 Å), −0.7 (6 at 7.80 Å).", "All of one atom's couplings add up to: Pa +259 meV. The model fades them out between 7 and 14 Å, and each sum is of the faded ones, though the chief couplings are given whole.", "In the model this order is stable against every small turn, so no spiral, canting or other order lies lower.", "In a classical Monte Carlo (UppASD) it orders at 431 K, against 1000 K in mean field. In one direction its order has next to no stiffness, since its layers or chains are hardly coupled or since couplings cancel, and a lone layer or chain of such spins never quite orders. So the Monte Carlo's figure is only an estimate: the temperature at which the order spreads across the finite sample that was simulated, or across one of its layers. Whether and where the real crystal orders would depend on its anisotropy and on quantum fluctuations, which are left out. The Curie–Weiss temperature is +1000 K.", "Magnons, by UppASD's linear spin-wave theory without anisotropy: their band is 421 meV wide, and the stiffness D of ħω = Dq² is 230 meV Å², the geometric mean of three principal values that run from 19 to 810. That is an exchange stiffness A of 1.9 pJ/m. The higher magnons would be broadened by the electrons' spin flips.", "The remaining notes are on the crystal's structure and ground state.", "The magnetic order is undecided, since the lowest states are too close to rank with confidence."]}, "run_times": {"this_property": ["r²SCAN single point (4 atoms, 196 k-points, spin-polarised, light settings): 6 s on 4 vCPUs (Intel Xeon).", "r²SCAN single point with exchange couplings (4 atoms, 1,323 k-points, spin-polarised): 5.7 min on 16 vCPUs (Intel Xeon).", "UppASD, classical Heisenberg Monte Carlo temperature scan with the model's ground state and spin waves (1 spin and 57 couplings per cell, supercells of some thousands of spins): 27 s on 16 vCPUs (AMD EPYC).", "Together these used 98 vCPU-minutes."]}}